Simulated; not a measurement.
{"formula": "BaF3", "space_group": "Pmmn", "property": "surface energy and band edges", "of": {"face": "(0 0 1)", "termination": "2 F, with Ba at 0.98 Å beneath it as cut"}, "method": {"name": "r²SCAN on a slab, with HSE06 for the band edges that are marked so", "program": "dft", "known_error": "Magnets with a gap are untested, and on ten faces of other crystals ionisation energies were on average 0.8 eV too low in r²SCAN and 0.4 eV off in HSE06, and up to 1.7 and 1.1 too low."}, "notes": ["The slab was started in the crystal's magnetic order, and no other was tried at the face.", "The band edges are the crystal's own, and leave out the face's states in the gap.", "The moments are sizes, for each element's outermost atoms, however deep those lie. Each is within a sphere whose radius is about 0.4 of its atom's shortest bond, so a change in that bond at the face changes the value by that alone.", "The cut breaks 19.4 Ba–F (2.83 Å) bonds per nm², for the two new faces together.", "The slab's atoms weren't shaken in DFT, so any distortion that orders the orbitals at the face may have been missed. In our tests with a U on six faces whose ions have a choice of orbitals, shaking lowered two surface energies, by 12 and 23%.", "The slab is bare and stoichiometric. A learned potential (PET-OMat) chose its cut and starting positions, from which r²SCAN relaxed it, with its middle held. A reconstruction may have been missed.", "The remaining notes are on the crystal's structure and ground state.", "Where the moments lie on non-metals, the gap in r²SCAN can be far narrower than a hybrid functional's.", "r²SCAN can choose the wrong magnetic order, or give one to a crystal that really has none."], "values": {"surface_energy_J_per_m2": 0.35, "ionisation_energy_eV": 8.71, "electron_affinity_eV": 6.83, "ionisation_energy_hse06_eV": 9.77, "electron_affinity_hse06_eV": 6.01, "gap_at_face_eV": 1.76, "filled_surface_states_above_valence_top_eV": 0.12, "tensile_surface_stress_averaged_over_directions_N_per_m": 1.2, "outer_atoms_move_out_from_slab_middle_A": {"F": 0.0}, "moment_within_spheres_of_topmost_atoms_μB": {"F": 0.46}, "their_moment_within_spheres_in_the_crystal_μB": {"F": 0.46}}, "structure": {"origin_choice": 2, "cell": {"a": 4.476, "b": 4.6, "c": 6.48}, "sites": [["Ba", "2a", 0.25, 0.25, 0.219], ["F", "2b", 0.25, 0.75, 0.0276], ["F", "4e", 0.25, 0.0398, 0.6299]], "relaxed_in": "r²SCAN", "starting_structure": "a calculated one from the Alexandria database", "slab": {"atoms": 48, "thickness_A": 19.4, "surface_cell": {"a": 6.42, "b": 6.41, "gamma": 88.4}}}, "ground_state": {"method": "r²SCAN", "program": "dft", "energy_above_hull_meV_per_atom": 13, "magnetic_order": "antiferromagnetic"}, "run_times": {"this_property": ["The learned potential PET-OMat, first guess at the structure, which DFT may not use (16 atoms): 9 s on 4 vCPUs (AMD EPYC).", "The learned potential PET-OMat, screening and relaxations of candidate slabs, 3 runs (at most 96 atoms): from 84 s (1 face) to 8.4 min (13 faces) on 16 vCPUs, summing to 13 min.", "r²SCAN relaxation in a fixed cell, 5 runs (spin-polarised, cell with vacuum): from 9 s (32 atoms, 9 k-points, 4 steps) to 2.6 min (64 atoms, 4 k-points, 13 steps) on 16 vCPUs, summing to 5.3 min.", "r²SCAN single point, 8 runs (spin-polarised): from 4 s (16 atoms, 72 k-points) to 2.2 min (80 atoms, 12 k-points, cell with vacuum) on 16 vCPUs, summing to 5.8 min.", "r²SCAN single point, 2 runs (spin-polarised): 37 s (32 atoms, 4 k-points, cell with vacuum) and 42 s (16 atoms, 60 k-points) on 4 vCPUs (Intel Xeon).", "r²SCAN single point with band energies, 2 runs (bands at 20 k-points, spin-polarised, cell with vacuum): 31 s (48 atoms, 16 k-points) and 3.3 min (80 atoms, 12 k-points) on 16 vCPUs.", "r²SCAN single point with band energies (16 atoms, 36 k-points, bands at 1 k-point, spin-polarised): 22 s on 4 vCPUs (Intel Xeon).", "HSE06 single point with band energies (16 atoms, 36 k-points, bands at 4 k-points, spin-polarised): 16 s on 16 vCPUs (AMD EPYC).", "HSE06 single point, 2 runs (4 k-points, spin-polarised, cell with vacuum): 55 s (32 atoms) and 2.8 min (48 atoms) on 16 vCPUs (Intel Xeon).", "Together these used 8.6 vCPU-hours.", "These runs were for 3 cuts of its faces together."]}}